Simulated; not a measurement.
{"step": "cyclo[CCCHCHCHCH]* → cyclo[CCCCHCHCH]* + H*", "face": "C54-TiSi₂(131)", "about": "Part of a network of reactions for the thermal atomic layer deposition of TiSi2 on itself. The slab was cut from the crystal at rev-vdW-DF2's lattice (a = 4.805, b = 8.267, c = 8.541 Å), and is 7.5 Å thick, with its lowest 50% of atoms held and Si and Ti outermost. In rev-vdW-DF2 its surface energy is 10% above that of the lowest face that was tried, (111), at chemical potentials midway between those of the film's equilibria with its two neighbouring solids. In rev-vdW-DF2's tests of this slab with Cl, CO and an adatom, a finer k-mesh than the energies' moved an energy of adsorption by up to 0.01 eV (0.8%), a wider cell (where the site was the same) by 0.008 eV (0.5%), and more held layers by 0.01 eV (0.7%), where the percentages are of those energies' mean size. By rev-vdW-DF2's static energies this ending would take up more Si even at the film's Si-poor limit, so a lone fragment here binds to a face that would probably be partly covered. The film is taken to be this form of the crystal, though it may grow in another, or be amorphous.", "method": "Plane-wave PAW DFT in our DFT code. rev-vdW-DF2 made the structures and vibrations, from starts that learned potentials proposed, and r²SCAN+rVV10, optB88-vdW and RPBE are single points on those structures. optB88-vdW is close kin to rev-vdW-DF2, so their agreement shows little, and RPBE has no dispersion, so it binds large fragments too weakly. A star marks what is adsorbed. Each fragment is alone in its cell on a clean face, where a film that grows is crowded and rough. Energies are electronic, with no zero-point energy unless they say so. The slab is Ti24Si48, with its lowest 36 atoms held, in a cell of 1.11 nm² by 25 Å, with a dipole correction. Its k-mesh is 2×2 shifted for structures and 3×3 shifted for energies, which are extrapolated from a Gaussian smearing of 0.2 eV. Each energy had a search for lower electronic states. rev-vdW-DF2's also tested for a magnet, and the other methods have spin only where it found one. Wavenumbers are with the slab held still, so by the reduced mass the stretch of a bond to one of its atoms is too low, by up to about half where that atom is much the lighter. Reactants and products are each at their lowest found, and apart, from runs that aren't among those timed here. Atoms count as bonded within 1.22 times the sum of their covalent radii plus 0.1 Å, and hollows of different stacking aren't told apart.", "search": "The learned potential PET-MAD began 18 scans and 40 guesses with the bonds half made, and refined the lowest, which it also tried at 24 other places. Another learned potential climbed from 32 copies of the lowest tops. DFT tried 4 of the lowest paths, and a lower one may exist. Moves between sites and conformers are taken to be faster than the step. One calculator jumped between all these structures, which is the likely cause of any warning on its trajectory's energy.", "known_errors": ["Against 15 barriers of small molecules on Ru, Rh, Ir and NiAl, derived from measurements (three are those of functionals that match molecular beams, one of them RPBE), the mean absolute error was 0.41 eV (46% of the mean size) in rev-vdW-DF2, 0.50 (55%) in r²SCAN+rVV10, 0.35 (39%) in optB88-vdW and 0.16 (18%) in RPBE. On average rev-vdW-DF2 put the 7 from the gas 0.56 eV (77%) too low, the 5 splittings on the surface 0.29 eV (31%) too low and the 3 recombinations 0.28 eV (22%) too high. In rev-vdW-DF2, 29 differences between them of over 0.2 eV (0.87 on average) were 58% off, and 86% had the right sign. So rev-vdW-DF2 missed our pass mark (0.2 eV and 25%, with differences under 50% off and 85% right in sign). RPBE met it. Trends between faces are barely tested. No measured case had a halogen, a precursor or a large ligand, or was on Mo or a silicide.", "A random 162 steps were searched again on PET-MAD alone, about three times as hard and from another seed. In rev-vdW-DF2 its top was over 0.1 eV lower (about 14% of a typical barrier) in 24, and that much higher in 11. Only 10 of the lower ones were converged saddles that lead to the products, and those were at most 0.5 eV lower.", "As a test of the program alone, VASP made r²SCAN+rVV10 single points on the same structures for 1099 steps of smaller fragments without spin. Its barriers differed from our DFT code's by a mean 0.004 eV (0.6% of their mean size), and by at most 0.03."], "outcome": "The top is a saddle that was converged on DFT's forces, with a negative curvature along its mode. DFT relaxations from its two sides gave the structures before and after it. Those could stop at 0.05 eV/Å, so either may be a shelf and no true minimum.", "top_above_the_reactants_eV": {"rev-vdW-DF2": 1.26, "r²SCAN+rVV10": 1.37, "optB88-vdW": 1.39, "RPBE": 1.44, "range": "0.18 eV, 13% of their mean size (0.13 eV without RPBE)"}, "reaction_energy_eV": {"rev-vdW-DF2": 0.73, "r²SCAN+rVV10": 0.75, "optB88-vdW": 0.72, "RPBE": 0.71, "range": "0.04 eV, 5% of their mean size (0.03 eV without RPBE)", "signs": "agree"}, "rates": {"about": "By transition-state theory, at kT/h over the highest in free energy of the top and the two sides, with no tunnelling, diffusion or count of equivalent paths. Where two fragments meet, a constant is per site, and is to be multiplied by both coverages. The adsorbate's atoms vibrate harmonically on a rigid slab, with imaginary modes and those under 50 cm⁻¹ raised to that, which understates the entropy of what is loosely bound.", "°C": [200, 300, 400], "forward": {"rev-vdW-DF2_zero_point_change_to_the_top_eV": -0.18, "rev-vdW-DF2_prefactor_over_the_top_at_300_°C_per_s": "9.1e+12", "log10_rate_constant_per_s": {"rev-vdW-DF2": [1.4, 3.5, 5.0], "r²SCAN+rVV10": [0.3, 2.6, 4.2], "optB88-vdW": [0.0, 2.3, 4.0], "RPBE": [-0.5, 1.9, 3.6], "range": [1.9, 1.6, 1.4], "range_without_RPBE": [1.4, 1.2, 1.0]}}, "backward": {"rev-vdW-DF2_zero_point_change_to_the_top_eV": 0.01, "rev-vdW-DF2_prefactor_over_the_top_at_300_°C_per_s": "1.8e+12", "log10_rate_constant_per_s": {"rev-vdW-DF2": [6.5, 7.5, 8.2], "r²SCAN+rVV10": [5.6, 6.8, 7.6], "optB88-vdW": [5.0, 6.3, 7.2], "RPBE": [4.4, 5.8, 6.8], "range": [2.1, 1.7, 1.4], "range_without_RPBE": [1.5, 1.2, 1.0]}}}, "in_rev-vdW-DF2": {"apart": {"cyclo[CCCHCHCHCH]*": "C to 1 Si and 1 Ti (×2); C to 1 Ti (×4)", "cyclo[CCCCHCHCH]*": "C to 1 Si and 1 Ti (×2); C to 1 Ti (×2)", "H*": "H to 2 Ti"}, "along_the_path": {"before": {"eV_against_the_top_on_the_structures_mesh": -1.16, "parting_C3–H4_Å": 1.1, "bonded": "C to 1 Si and 1 Ti (×2); C to 1 Ti (×4)"}, "top": {"eV_against_the_top_on_the_structures_mesh": 0.0, "parting_C3–H4_Å": 1.82, "bonded": "C to 1 Si and 1 Ti (×2); C to 2 Ti; H to 1 Si and 1 Ti; C to 1 Ti (×3)"}, "after": {"eV_against_the_top_on_the_structures_mesh": -0.36, "parting_C3–H4_Å": 2.81, "bonded": "C to 1 Si and 1 Ti (×2); C to 2 Ti; H to 1 Si and 1 Ti; C to 1 Ti (×3)"}}, "at_the_top": {"bonds_to_the_slab_Å": {"C1–Si(s)": [1.9], "C1–Ti(s)": [2.26], "C2–Si(s)": [1.91], "C2–Ti(s)": [2.19], "C3–Ti(s)": [2.22, 2.33], "H4–Si(s)": [1.7], "H4–Ti(s)": [1.91], "C5–Ti(s)": [2.46], "C7–Ti(s)": [2.52], "C9–Ti(s)": [2.4]}, "own_bonds_Å": {"C1–C2": 1.44, "C2–C3": 1.45, "C3–C5": 1.42, "C5–C7": 1.41, "C1–C9": 1.43, "C7–C9": 1.41}, "bader_charge_e": -2.52, "bader_charges_e": {"C1": -0.77, "C2": -0.79, "C3": -0.41, "C5": -0.09, "C7": -0.09, "C9": -0.12}, "work_function_eV": {"clean": 4.38, "with_it": 4.09}, "d_band_centre_of_the_bonded_atoms_when_clean_eV": 1.09, "largest_move_of_a_slab_atom_Å": 0.24, "wavenumbers_cm-1": "628i 147 199 262 276 338 384 497 522 602 638 699 780 871 914 938 973 996 1033 1046 1138 1194 1233 1271 1343 1427 1439 3060 3069 3083", "structure_Å": "C1 0.00 0.00 1.27; C2 0.36 -1.36 0.96; C3 1.67 -1.88 1.31; H4 1.63 -3.68 1.04; C5 2.50 -1.10 2.16; H6 3.47 -1.49 2.48; C7 2.15 0.22 2.49; H8 2.85 0.84 3.05; C9 0.93 0.77 2.05; H10 0.71 1.82 2.26; Si(s) -0.99 1.03 0.02; Ti(s) 1.86 -0.09 0.01; Si(s) 0.20 -2.10 -0.79; Ti(s) 2.66 -3.06 -0.44; Si(s) 0.59 -4.49 -0.04"}}, "run_times": ["a search for a fragment's poses with the learned potential PET-MAD (82 atoms): 798 s on 16 vCPUs (AMD EPYC).", "a search for a step's saddles with the learned potential PET-MAD (82 atoms): 820 s on 16 vCPUs (AMD EPYC).", "rev-vdW-DF2 search for a saddle and its ends in our DFT code, with the learned potential PET-MAD choosing the steps, 2 runs (82 atoms): 364 to 555 s each on 16 vCPUs (AMD EPYC).", "rev-vdW-DF2 relaxation of a slab in our DFT code (72 atoms): 31 s on 16 vCPUs (AMD EPYC).", "rev-vdW-DF2 single point on a slab in our DFT code, with a search for lower electronic states, 3 runs (72 to 82 atoms): 14 to 377 s each on 16 vCPUs (AMD EPYC, Intel Xeon).", "r²SCAN+rVV10 single point on a slab in our DFT code, with a search for lower electronic states, 2 runs (72 to 82 atoms): 103 to 104 s each on 16 vCPUs (AMD EPYC).", "optB88-vdW single point on a slab in our DFT code, with a search for lower electronic states, 2 runs (72 to 82 atoms): 31 to 71 s each on 16 vCPUs (AMD EPYC, Intel Xeon).", "RPBE single point on a slab in our DFT code, with a search for lower electronic states, 2 runs (72 to 82 atoms): 36 to 40 s each on 16 vCPUs (Intel Xeon).", "searches for saddles and their ends with a learned potential, and not DFT (82 atoms): 15 s on one shared H100.", "rev-vdW-DF2 force constants of an adsorbate by finite differences in our DFT code, 2 runs (82 atoms): 299 to 645 s each on 16 vCPUs (AMD EPYC, Intel Xeon)."]}